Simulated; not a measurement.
{"formula": "SrFeZnGa2", "space_group": "P4/mmm", "property": "altermagnetism and spin splitting", "method": {"name": "r²SCAN", "program": "dft", "known_error": "Its classing of a given order agreed with a second analysis for all 137 antiferromagnets in our tests, so it is as sure as the calculated order and structure."}, "notes": ["The remaining notes are on the crystal's structure and ground state.", "r²SCAN puts the magnetic metals Cr, Fe and Co too low in energy beside many of their compounds, so one that has been made can seem unstable, most of all where that element is among its competing phases.", "r²SCAN can give a metal moments that are too large, or that the real one lacks, and can choose the wrong order."], "values": {"is_altermagnet": false, "largest_spin_moment_within_a_sphere_μB": 2.0}, "structure": {"cell": {"a": 4.631, "c": 4.762}, "sites": [["Sr", "1a", 0, 0, 0], ["Fe", "1d", 0.5, 0.5, 0.5], ["Zn", "1c", 0.5, 0.5, 0], ["Ga", "2e", 0, 0.5, 0.5]], "relaxed_in": "r²SCAN", "starting_structure": "a calculated one from the Alexandria database"}, "ground_state": {"method": "r²SCAN", "program": "dft", "energy_above_hull_meV_per_atom": 146, "magnetic_order": "antiferromagnetic"}, "notes_on_the_results": {"notes": ["In the calculated order, spins are opposed in all of the Fe–Fe pairs at 4.63 Å and in all at 4.76 Å. The real crystal's pattern can be another.", "It isn't an altermagnet, since a translation takes one spin's atoms to the other's, which makes the two spins' bands the same at every k-point. None of the orders that were searched is one."]}}